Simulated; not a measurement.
{"formula": "C14H10O10", "space_group": "P-1", "property": "refractive index and optical absorption", "method": {"name": "r²SCAN+rVV10 by independent particles, moved to HSE06's gap, without excitons, local fields, phonons or spin–orbit coupling", "program": "dft", "known_error": "In our tests on three crystals of molecules or rare-gas atoms the refractive index was 6 to 9% too high, partly because their relaxed cells are denser than the measured ones."}, "notes": ["Local fields, which are strong in a molecule or a molecular ion, would lower the index most along its bonds, and can halve the birefringence, though they hardly changed a carbonate's.", "The onsets rest on HSE06's gap, which is too narrow in such crystals, and leave out excitons, which lower a real edge and so take back much of that error, or reverse it. In our two tests, that gap lay 0.3 and 0.4 eV above the measured edge of absorption.", "Coordinates of k are in the reciprocal axes of the conventional cell.", "The remaining notes are on the crystal's structure and ground state.", "In a crystal of molecules, the gap in r²SCAN+rVV10 was typically 35 to 45% narrower than by G₀W₀ in our tests."], "values": {"refractive_index_at_long_wavelengths": 1.98, "electronic_permittivity": 3.93, "refractive_index_at_589_nm": 2.15, "refractive_index_at_589_nm_by_polarisation": {"at 47° from a": 1.53, "at 50° from c": 2.37, "at 40° from b": 2.44}, "birefringence_at_long_wavelengths": 0.701, "birefringence_at_589_nm": 0.915, "abbe_number": 4.9, "onset_of_direct_absorption_at_1_per_μm_eV": 2.8, "onset_above_band_gap_eV": 0.05, "onset_of_direct_absorption_at_10_per_μm_eV": 2.81, "direct_absorption_at_589_nm_per_μm": 0, "efficiency_of_an_ideal_solar_cell_0.5_μm_thick_by_direct_absorption_percent": 7.0}, "structure": {"cell": {"a": 4.589, "b": 7.518, "c": 9.138, "alpha": 101.46, "beta": 96.13, "gamma": 103.98}, "sites": [["C", "2i", 0.0451, 0.4734, 0.2847], ["C", "2i", 0.0592, 0.362, 0.7028], ["C", "2i", 0.0679, 0.6785, 0.8391], ["C", "2i", 0.2814, 0.3567, 0.8163], ["C", "2i", 0.286, 0.6683, 0.9537], ["C", "2i", 0.3923, 0.5071, 0.9417], ["C", "2i", 0.3948, 0.817, 0.0894], ["H", "2i", 0.0164, 0.1974, 0.1509], ["H", "2i", 0.2307, 0.7716, 0.4798], ["H", "2i", 0.2663, 0.1025, 0.4451], ["H", "2i", 0.3251, 0.3638, 0.3899], ["H", "2i", 0.4002, 0.0858, 0.2951], ["O", "2i", 0.0544, 0.7867, 0.4147], ["O", "2i", 0.2602, 0.4823, 0.3985], ["O", "2i", 0.305, 0.9585, 0.1187], ["O", "2i", 0.3875, 0.1996, 0.8024], ["O", "2i", 0.4242, 0.1682, 0.3974]], "relaxed_in": "r²SCAN+rVV10", "starting_structure": "a measured one from the Crystallography Open Database"}, "ground_state": {"method": "r²SCAN+rVV10", "program": "dft", "energy_above_hull_meV_per_atom": 151, "magnetic_order": "none"}, "notes_on_the_results": {"notes": ["Every transition is moved up by 0.60 eV, which makes the least direct gap 2.80 eV, as in HSE06. The band gap in HSE06 is 2.75 eV, and without phonons nothing is absorbed between the two.", "The transition across r²SCAN+rVV10's least direct gap, at the zone-boundary point k = (0.5, 0, 0), is allowed: its Kane energy 2|p|²/m is 1.12 eV, as a mean over polarisations.", "Some polarisation reaches 1 per μm at 2.80 eV, and at 3.66 eV all of them do, a spread of 0.86 eV. The first polarisation lies at 28° from b and the last at 40° from c, 87° apart.", "Up to 10 eV, the mean ε₂, smoothed by 0.1 eV, has 6 peaks, of which the lowest in energy and the most prominent are 3.1 at 3.0 eV, 4.9 at 3.8 eV, 8.8 at 4.4 eV and 2.2 at 6.8 eV.", "Sunlight (AM1.5G) offers 3.5 mA/cm² above the band gap of 2.75 eV, of which a film 500 nm thick on a mirror, with no reflection at its front, absorbs 3.1. With only the radiative loss of a perfect absorber with that gap, a film's efficiency would be 7.0%."]}, "run_times": {"this_property": ["HSE06 single point with band energies (34 atoms, 40 k-points, bands at 5 k-points): 37 s on 16 vCPUs (Intel Xeon).", "r²SCAN+rVV10 single point with independent-particle optics (34 atoms, 72 k-points, 36-point k-mesh for the optics, 140 bands, k·p interpolation between the k-points): 33 s on 16 vCPUs (Intel Xeon).", "r²SCAN+rVV10 single point with independent-particle optics (34 atoms, 72 k-points, 1 k-point for the optics, 44 empty bands): 21 s on 16 vCPUs (Intel Xeon).", "Together these used 24 vCPU-minutes."]}}